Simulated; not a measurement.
{"property": "core-level binding energies and their shifts (XPS)", "surface": "bare Ir(111)", "species": "tBuOH (tert-butanol), adsorbed whole. Its O is bonded to 1 Ir of the surface.", "structure_from": "r²SCAN+rVV10 in our DFT code relaxed it, after a search with a learned potential. It's the lowest structure found in which the adsorbate stays whole, and its reactions, which may lead lower, weren't searched for. In that functional it lies at -1.00 eV from the clean slab and the free adsorbate.", "series": ["Core levels after adsorption of water and the alcohols, ROH, on bare Ir(111), changing the group R", "Core levels after adsorption of tBuOH on the close-packed faces of bare metals, changing the metal"], "slab": "The slab was cut from the bulk crystal, with 4 atomic layers. The lowest 2 are held at the bulk's places. Here its cell has 64 Ir, 4 C, O and 10 H in all, on 1.02 nm², which makes 0.98 of the added species per nm².", "definition": "A binding energy is the energy that takes one electron out of that atom's core shell, with the other electrons relaxed and the nuclei held, as in the main line of an X-ray photoelectron spectrum (XPS). It counts from the Fermi level. For a shift from a gas, the clean face's work function is added. A shift is this line less the other, so that a positive one is a higher binding energy. Its initial-state part is the change in the depth of the shell's Kohn–Sham level without a hole, and its final-state part is the rest, which is negative where the hole is better screened. Satellites, multiplets and vibrations are left out.", "method": "Plane-wave PAW DFT in VASP 6.6.1, in r²SCAN, RPBE and PBEsol, all on that one structure, with a cutoff of 450 eV, real-space projectors, Gaussian smearing of 0.15 eV, a shifted 3×3 mesh, and the Coulomb kernel cut off across the vacuum. The PAW files are Ir, C, O and H. Each energy is the difference of two self-consistent total energies, with and without the hole (ΔSCF). The hole is spherical and has no spin, and the rest of the core is frozen. The runs have no spin. The electron goes to the Fermi level. Our own classical correction, for a charge and its mirror image with the calculated dipole, takes out the repulsion of the hole's periodic images. Charges are Bader's, from critic2, and count the hole's own. They're only a rough guide to a shift, since a hole makes its atom's basin swell, and the border between two atoms of one element moves easily. So a species' gain of Bader electrons overstates what the hole draws from the slab, most of all where its atom is bonded to the surface. A bond here is a distance within about 0.4 Å of the sum of two covalent radii.", "scale": "The calculation gives only differences, so each functional is made to match one measured line of each element, which no shift depends on: O 1s at 539.9 eV in H2O gas (as given by Ozaki et al., 2016); C 1s at 290.84 eV in CH4 gas (as given by Wang and Chong, 2025); Ir 4f7/2 at 60.8 eV from the Fermi level in iridium (as given by the X-Ray Data Booklet).", "known_errors": "Our lab check was on faces of metals, clean and with atoms or small molecules. r²SCAN missed 19 measured shifts of the substrate's own top atoms by 0.07 eV on average, or 20% of their mean size (RPBE by 0.06 eV and PBEsol by 0.06 eV), and by 0.1 at most, and had the right sign in 15 of the 15 of 0.2 eV or more. It missed 34 binding energies by 0.20 eV on average, or 0.05% (RPBE by 0.26 eV and PBEsol by 0.27 eV), and by 0.7 at most. In a change of those from one species or surface to another it missed by 0.29 eV, or 23% of the changes' mean size. That met our own marks. It had no case like this one, with such a species on this sort of substrate, so these values' errors may be larger. On the molecules by which we chose the PAW files, r²SCAN's shifts differed on average from those of all-electron PySCF, whose whole core relaxes, by 0.03 eV for O (2%; 8 molecules; 0.05 eV in the final-state part alone) and 0.05 eV for C (1%; 10 molecules; 0.03 eV in the final-state part alone). No all-electron calculation has tested the frozen core of Ir. In tests on Al, Cu or Ru, a line moved by 0.02 eV on average and 0.07 at most with the holes twice as far apart, at the same coverage (6 holes, in PBEsol); by 0.01 eV on average and 0.02 at most with a finer k-mesh (6 holes, in PBEsol); by 0.04 eV on average and 0.14 at most with a cutoff of 600 eV and exact projectors (6 holes, in r²SCAN). At the top of a tall species the holes' distance moved one by 0.11 eV. No thicker slab of a metal was tested. No shift of a surface species from a free molecule was checked against measurements, and such a one also has the error of the face's vacuum level. The lines are for this coverage, and include the field of the species in the other cells. In three PBEsol tests outside metals, a quarter of the coverage moved a line by 0.14 to 0.37 eV, or 14 to 27% of the species' change to the vacuum level. A line also depends on its structure: bonds 0.02 Å shorter moved one molecule's Hf 4f by 0.22 eV.", "substrate": {"about": "Its own lines are of a hole in a supercell of 64 atoms of the bulk crystal, at the slab's calculated lattice. The scales' crystals have lattices of their own, so even a pure metal's line can differ a little from the one that sets its scale.", "binding_energy_eV": {"Ir 4f7/2": {"r²SCAN": 60.81, "RPBE": 60.81, "PBEsol": 60.81}}, "clean_face's_work_function_eV": {"r²SCAN": 5.56, "RPBE": 5.35, "PBEsol": 5.64}, "work_function_with_the_species_in_r²SCAN_eV": 4.35}, "lines": [{"line": "O 1s", "atom": "O1", "which_is": "O in tBuOH, bonded to H and C, and to Ir of the surface", "atoms_like_it_with_itself": 1, "bond_lengths_ang": {"H": [0.97], "C": [1.48], "surface Ir": [2.24]}, "height_over_the_clean_face's_outermost_heavy_atom_ang": 2.3, "binding_energy_eV": {"r²SCAN": 532.39, "RPBE": 532.4, "PBEsol": 532.41}, "shifts": [{"from": "free tBuOH's O bonded to H and C", "eV": {"r²SCAN": -0.33, "RPBE": -0.48, "PBEsol": -0.29}, "initial-state_part_in_r²SCAN_eV": 2.83, "final-state_part_in_r²SCAN_eV": -3.16}], "in_r²SCAN": {"bader_charge_without_and_with_the_hole_e": [-1.14, -0.81], "species'_gain_of_bader_electrons_with_the_hole": 0.4, "correction_for_the_hole's_images_already_included_eV": -0.06}}, {"line": "C 1s", "atom": "C2", "which_is": "C in tBuOH, bonded to O and 3 C", "atoms_like_it_with_itself": 1, "bond_lengths_ang": {"O": [1.48], "C": [1.51, 1.52, 1.52]}, "height_over_the_clean_face's_outermost_heavy_atom_ang": 3.4, "binding_energy_eV": {"r²SCAN": 286.44, "RPBE": 286.42, "PBEsol": 286.43}, "shifts": [{"from": "free tBuOH's C bonded to O and 3 C", "eV": {"r²SCAN": -0.2, "RPBE": -0.35, "PBEsol": -0.24}, "initial-state_part_in_r²SCAN_eV": 1.83, "final-state_part_in_r²SCAN_eV": -2.03}], "in_r²SCAN": {"bader_charge_without_and_with_the_hole_e": [0.43, -0.63], "species'_gain_of_bader_electrons_with_the_hole": 0.38, "correction_for_the_hole's_images_already_included_eV": -0.15}}, {"line": "C 1s", "atom": "C3", "which_is": "C in tBuOH, bonded to 3 H and C", "atoms_like_it_with_itself": 3, "bond_lengths_ang": {"H": [1.09, 1.09, 1.1], "C": [1.52]}, "height_over_the_clean_face's_outermost_heavy_atom_ang": 3.4, "binding_energy_eV": {"r²SCAN": 284.27, "RPBE": 284.33, "PBEsol": 284.21}, "shifts": [{"from": "free tBuOH's C bonded to 3 H and C", "eV": {"r²SCAN": -0.64, "RPBE": -0.75, "PBEsol": -0.66}, "initial-state_part_in_r²SCAN_eV": 1.44, "final-state_part_in_r²SCAN_eV": -2.08}], "in_r²SCAN": {"bader_charge_without_and_with_the_hole_e": [0.01, -1.12], "species'_gain_of_bader_electrons_with_the_hole": 0.3, "range_of_the_like_atoms'_initial-state_shifts_from_this_one_eV": [-0.06, 0.19], "correction_for_the_hole's_images_already_included_eV": -0.15}}, {"line": "Ir 4f7/2", "atom": "Ir4", "which_is": "surface Ir bonded to 9 Ir, and to O of the species", "atoms_like_it_with_itself": 1, "bond_lengths_ang": {"Ir": "2.70 to 2.75", "species O": [2.24]}, "height_over_the_clean_face's_outermost_heavy_atom_ang": 0.1, "binding_energy_eV": {"r²SCAN": 60.61, "RPBE": 60.59, "PBEsol": 60.62}, "shifts": [{"from": "the substrate's own line", "eV": {"r²SCAN": -0.2, "RPBE": -0.21, "PBEsol": -0.19}, "initial-state_part_in_r²SCAN_eV": -0.21, "final-state_part_in_r²SCAN_eV": 0.01}], "in_r²SCAN": {"bader_charge_without_and_with_the_hole_e": [0.12, -0.04], "correction_for_the_hole's_images_already_included_eV": 0.0}}], "agreement_of_the_functionals": {"shifts_whose_sign_they_agree_on": 4, "shifts_whose_sign_they_disagree_on": 0, "their_mean_span": "0.12 eV, or 34% of the shifts' mean size"}, "clean_face's_top_atoms'_binding_energies_in_r²SCAN_eV": ["Ir bonded to 9 Ir, 0.0 Å deep: 60.34", "Ir bonded to 12 Ir, 2.2 Å deep: 60.96"], "structure": {"about": "In Å, with z along the outward normal. The atoms with lines are numbered, and the rest of the species and the slab's nearest atoms follow.", "cell_ang": [[10.844, 0.0, 0.0], [-5.422, 9.391, 0.0], [0.0, 0.0, 23.0]], "atoms": ["O1 0.00 0.00 0.00", "C2 0.80 -0.44 1.16", "C3 1.07 -1.93 1.08", "Ir4 0.27 -0.08 -2.22", "C -0.04 -0.09 2.38", "C 2.08 0.37 1.12", "H 0.50 -0.35 3.29", "H -0.98 -0.64 2.37", "H -0.26 0.98 2.39", "H 0.14 -2.50 1.01", "H 1.68 -2.17 0.20", "H 1.62 -2.26 1.96", "H 2.69 0.10 0.24", "H 1.87 1.44 1.06", "H 2.68 0.16 2.01", "H -0.88 -0.40 0.06", "Ir 1.63 -2.44 -2.29", "Ir 2.99 -0.08 -2.29", "Ir 0.26 -1.63 -4.43", "Ir 1.60 0.70 -4.43", "Ir -1.09 0.70 -4.44", "Ir 1.62 2.29 -2.29", "Ir -1.11 -2.44 -2.29", "Ir -1.10 2.29 -2.29", "Ir -2.47 -0.08 -2.29"]}, "run_times": ["the ground state of a slab in VASP, in PBEsol and then RPBE and then r²SCAN (79 atoms): 2,377 s on 16 vCPUs (Intel Xeon).", "a core hole of a slab in VASP, in PBEsol and then RPBE and then r²SCAN, 4 runs (79 atoms): 1,919 to 2,562 s each on 16 vCPUs (AMD EPYC, Intel Xeon)."]}